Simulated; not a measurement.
{"formula": "MgVSi2O6", "space_group": "C2/c", "property": "magnetic ground state among collinear orders", "method": {"name": "r²SCAN+U (U = 1 eV on V)", "program": "dft", "known_error": "On oxides and halides with a U in our tests, it told rightly whether a magnet has a net moment or is an antiferromagnet in 158 of 184, missed measured ordered moments by 0.3 μB on average, and gave an order to 10 of 11 that really have none. Its competing phases and elements may have used any of our builds. Put on one zero, their energies agreed within 0.13 meV per atom in nine of ten, but about one magnetic run in fifty ended in another state."}, "notes": ["The moments are spins alone, and a site's is that within a sphere whose radius is about 0.4 of its atom's shortest bond.", "In our tests on oxides, the gap in r²SCAN with a U missed measured ones by 0.5 eV on average, and was about as often too wide as too narrow."], "caution": "Some of these results are doubtful; see the notes after them.", "structure": {"cell": {"a": 10.078, "b": 8.81, "c": 5.287, "beta": 111.5}, "sites": [["Mg", "4e", 0, 0.0984, 0.25], ["V", "4e", 0, 0.7298, 0.25], ["Si", "8f", 0.2106, 0.4099, 0.2077], ["O", "8f", 0.1172, 0.0885, 0.6669], ["O", "8f", 0.1284, 0.2522, 0.1716], ["O", "8f", 0.1533, 0.471, 0.8867]], "relaxed_in": "r²SCAN+U (U = 1 eV on V)", "starting_structure": "a calculated one from the Alexandria database"}, "values": {"magnetic_order": "antiferromagnetic", "kind_of_order_is_decided_in_this_method": true, "net_moment_μB_per_formula_unit": 0.0, "site_moments_μB": {"V": [2.27, -2.27]}, "list_of_orders": [{"order": "the ground state's order (spins opposed in none of the V–V pairs at 4.77 Å, half at 4.84 Å and half at 6.69 Å)", "energy_meV_per_magnetic_atom": -0.9}, {"order": "spins opposed in half of the V–V pairs at 4.77 Å, half at 4.84 Å and none at 6.69 Å", "energy_meV_per_magnetic_atom": -0.8}, {"order": "spins opposed in half of the V–V pairs at 4.77 Å, half at 4.84 Å and all at 6.69 Å", "energy_meV_per_magnetic_atom": -0.5}, {"order": "spins opposed in all of the V–V pairs at 4.77 Å, half at 4.84 Å and half at 6.69 Å", "energy_meV_per_magnetic_atom": -0.5}, {"order": "parallel spins", "energy_meV_per_magnetic_atom": 0}]}, "ground_state": {"method": "r²SCAN+U", "program": "dft", "energy_above_hull_meV_per_atom": 29}, "notes_on_the_results": {"notes": ["By their coarse meshes of k-points, the list's energies can be several meV off.", "The lowest orders that were compared lie within 1 meV per magnetic atom of each other, so in this method the crystal would order only below about 10 K, if at all, unless other pairs of spins couple more strongly.", "Another structure of this formula, one from the Materials Project in space group Pbca, lies 13 meV per atom below the crystal.", "Spins are parallel out to 4.77 Å, and opposed in half of the V–V pairs at 4.84 Å and in all at 5.29 Å. The spins form alternating (1 1 −1) layers, 4.5 Å apart.", "This is the lowest state found from 11 collinear starts. The list's distances and energies, per V, are from rougher runs with fewer k-points, on the structure relaxed from parallel spins. With the full k-points, and relaxed only where that promised a gain, this state lies 0.9 meV per V below parallel spins. Relaxing this order promised next to no gain, so its structure is the one to which the parallel start relaxed. The list leaves out further states, from −0.2 up."]}}